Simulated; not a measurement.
{"formula": "Eu2W3O12", "space_group": "C2/c", "property": "relaxed structure and ground state", "method": {"name": "HSEsol", "program": "dft", "in_general": "The crystal is relaxed with density functional theory in a plane-wave PAW code, using HSEsol, a hybrid of PBEsol with a quarter of exact exchange at short range, with spin. DFT starts from a learned potential's guess (PET-MAD or PET-OMat) where that lies near the starting structure, and from the starting structure too where the guess goes far. A few collinear magnetic orders are tried wherever a moment survives, and the relaxation keeps the starting symmetry unless such an order lowers it. All this is at 0 K, for perfectly ordered crystals, without zero-point energy, spin–orbit coupling, a Hubbard U or long-range dispersion forces. Here r²SCAN relaxes each crystal first and searches its magnetic orders. HSEsol then relaxes it again on a coarser k-mesh, and its energy is corrected to the usual mesh by the change that r²SCAN shows between the two. In HSE06, where we tested it, that leaves an error of about 2 meV per atom in an insulator, and up to 20 in a metal. Where both functionals give a crystal no moments and a gap of over 0.15 eV, and r²SCAN shows that the coarser mesh displaces its structure, that is corrected in the same way.", "caveats": ["HSEsol keeps HSE06's screening length, which HSE06's authors chose partly by its agreement with 13 solids' measured band gaps, and this crystal may have been among them."]}, "notes": ["Eu's 4f electrons are in the valence. Functionals often place such levels poorly, and we haven't tested HSEsol on them."], "caution": "Some of these results are doubtful; see the notes after them.", "structure": {"cell": {"a": 7.639, "b": 11.298, "c": 11.364, "beta": 109.12}, "sites": [["Eu", "8f", 0.1642, 0.123, 0.0925], ["W", "4e", 0, 0.866, 0.25], ["W", "8f", 0.1452, 0.3932, 0.552], ["O", "8f", 0.0562, 0.2829, 0.4427], ["O", "8f", 0.061, 0.4639, 0.9235], ["O", "8f", 0.1273, 0.2108, 0.8908], ["O", "8f", 0.1368, 0.0468, 0.4568], ["O", "8f", 0.1652, 0.0434, 0.7196], ["O", "8f", 0.2204, 0.3205, 0.6984]], "relaxed_in": "HSEsol", "starting_structure": "a measured one from the Crystallography Open Database", "before_relaxation": {"space_group": "C2/c", "cell": {"a": 7.676, "b": 11.463, "c": 11.396, "beta": 109.63}, "sites": [["Eu", "8f", 0.1662, 0.1232, 0.0934], ["W", "4e", 0, 0.8682, 0.25], ["W", "8f", 0.1452, 0.3935, 0.5507], ["O", "8f", 0.052, 0.286, 0.442], ["O", "8f", 0.053, 0.459, 0.923], ["O", "8f", 0.132, 0.208, 0.888], ["O", "8f", 0.141, 0.05, 0.462], ["O", "8f", 0.161, 0.045, 0.721], ["O", "8f", 0.222, 0.32, 0.695]]}}, "values": {"volume_Å3_per_atom": 13.63, "density_g_per_cm3": 7.51, "formation_energy_eV_per_atom": -2.531, "band_gap_eV": 3.43, "least_direct_gap_eV": 3.45, "magnetic_order": "ferromagnetic", "net_spin_moment_μB_per_formula_unit": 12.0, "largest_atomic_spin_moment_μB": 5.89}, "measured": ["Measured at an unlisted temperature: a = 7.676 Å, b = 11.463 Å, c = 11.396 Å and β = 109.63° (Templeton and Zalkin, Acta Crystallographica 16, 762, 1963; COD 2310499). The relaxed volume is 1.9% smaller. In the measured cell, the relaxed fractional coordinates put every atom within 0.09 Å of its measured place."], "notes_on_the_results": {"notes": ["Relaxed Eu₂W₃O₁₂: space group C2/c, 34 atoms in the primitive cell, 13.63 Å³ per atom, 7.51 g/cm³", "Neighbours: Eu has 8 O at 2.34 to 2.43 Å [distorted EuO₈ triangular dodecahedron]. W1 has 4 O (2 at 1.75 and 2 at 1.80 Å) [WO₄ tetrahedron, angles 104 to 122°]. W2 has 5 O (4 at 1.73 to 1.87 and 1 at 2.13 Å). O1, O5 and O6 have 1 W at 1.73 to 1.77 Å and 1 Eu at 2.34 to 2.41 Å. O2 has 2 W at 1.87 and 2.13 Å (108° apart) and 1 Eu at 2.38 Å. O3 and O4 have 1 W at 1.80 to 1.83 Å and 2 Eu at 2.34 to 2.43 Å. The shortest W–W distance is 3.23 Å, Eu–W 3.62 Å and Eu–Eu 3.87 Å.", "Formation energy: −2.531 eV per atom, from distorted bcc Eu (space group Cmme, antiferromagnetic in the lowest state that our search found in HSEsol), bcc W (space group Im-3m) and O₂ molecules.", "A moment of about 6 μB marks Eu as trivalent, or nearly so. The real trivalent ion has no moment in its ground state, since its orbital moment, which is left out here, cancels its spin. Functionals also tend to put its one empty majority-spin 4f level too low, which can make a gap far too narrow.", "Magnetism: undecided, since HSEsol can't rank its best parallel and opposed orders. The results here are for the one that is ferromagnetic, with a net moment of 12.00 μB per formula unit (μ₀M = 0.604 T). The moments within atomic spheres, whose radii are about 0.4 of each atom's shortest bond and so grow with it, are Eu 5.89 μB. r²SCAN searched the magnetic orders from ten collinear starts, and its best with opposed spins was then relaxed in HSEsol, as were parallel spins. In HSEsol it lies 0.1 meV per Eu below them, which is too little to rank them. In r²SCAN itself, the best order with opposed spins lies 0.3 meV per Eu above parallel spins.", "r²SCAN had relaxed the crystal to 13.98 Å³ per atom.", "Band gap (HSEsol): 3.43 eV, indirect, from a point near k = (0.7, 0.02, −0.09) to a point near k = (0.33, 0.33, −0.5). Both edges belong to the majority spin. The least direct gap within one spin is 3.45 eV, at a point near k = (0.67, 0, 0). On this structure r²SCAN's gap is 0.70 eV, from a point near k = (0.7, 0.02, −0.09) to a point near k = (0.43, 0, −0.47), and its least direct gap within one spin is 0.71 eV. Here k is in the reciprocal axes of the conventional cell."], "on_the_method": {"caveats": ["A moment of about 6 μB marks Eu as trivalent, or nearly so. The real trivalent ion has no moment in its ground state, since its orbital moment, which is left out here, cancels its spin. Functionals also tend to put its one empty majority-spin 4f level too low, which can make a gap far too narrow."]}}, "run_times": {"this_calculation": ["The learned potential PET-OMat, first guess at the structure, which DFT may not use (34 atoms): 14 s on 4 vCPUs (Intel Xeon).", "r²SCAN single point, 20 runs (spin-polarised): from 39 s (34 atoms, 30 k-points, light settings) to 6.0 min (68 atoms, 48 k-points) on 16 vCPUs, summing to 42 min.", "r²SCAN single point (34 atoms, 8 k-points, spin-polarised): 66 s on 4 vCPUs (AMD EPYC).", "r²SCAN relaxation (34 atoms, 45 k-points, spin-polarised, 10 steps): 7.8 min on 16 vCPUs (AMD EPYC).", "HSEsol single point, 2 runs (34 atoms, 8 k-points, spin-polarised): 13 to 23 min each on 16 vCPUs.", "HSEsol single point, 2 runs (68 atoms, 4 k-points, spin-polarised): 25 to 28 min each on 32 vCPUs (AMD EPYC).", "PBEsol+U single point, 4 runs (spin-polarised): from 21 s (34 atoms, 9 k-points) to 84 s (68 atoms, 4 k-points) on 4 vCPUs (AMD EPYC), summing to 3.5 min.", "PBEsol+U search for the lowest filling of the orbitals (34 atoms, 9 k-points, spin-polarised, light settings): 2.4 min on 4 vCPUs (AMD EPYC).", "PBEsol+U search for the lowest filling of the orbitals (68 atoms, 4 k-points, spin-polarised, light settings): 6.1 min on 16 vCPUs (Intel Xeon).", "HSEsol relaxation (68 atoms, 4 k-points, spin-polarised, 10 steps): 2.6 h on 32 vCPUs (AMD EPYC).", "HSEsol relaxation (34 atoms, 8 k-points, spin-polarised, 9 steps): 73 min on 16 vCPUs (Intel Xeon).", "r²SCAN single point with band energies, 2 runs (34 atoms, 96 k-points, spin-polarised): 2.1 min (bands at 36 k-points) and 2.6 min (bands at 118 k-points) on 16 vCPUs (AMD EPYC).", "HSEsol single point with band energies (34 atoms, 18 k-points, bands at 4 k-points, spin-polarised): 26 min on 16 vCPUs (Intel Xeon).", "Together these used 163 vCPU-hours."]}}